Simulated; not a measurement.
{"formula": "Ba4Zn3Bi8", "space_group": "P-4m2", "property": "relaxed structure and formation energy", "method": {"name": "r²SCAN+rVV10", "program": "our DFT code"}, "notes": ["A learned potential took the relaxation's first steps, and DFT finished it. No distortion of lower symmetry was looked for, except any that an order of spins or orbitals brings, so the crystal may be unstable against one.", "The values with spin–orbit coupling rest on a further run, with no atom moved. All the others leave it out. In our tests on six compounds, our DFT code and VASP differed by 0.01 eV per atom on average in the coupling's effect on the formation energy.", "The hull is built from a list of measured and predicted phases of these elements, in the same method. Most of those were relaxed by a learned potential and then loosely by DFT, which in a few left the potential's cell as it was.", "Without spin–orbit coupling, which lowers free atoms of Tl, Pb, Bi and Po, the cohesive energy is too high.", "The states at the Fermi level are averaged over about 0.1 eV.", "A label such as Ba1 counts that element's sites, in the structure's order.", "The formation energy is relative to bcc Ba, hcp Zn and rhombohedral Bi.", "Our list of phases has no other structure of this formula, so none was compared."], "structure": {"cell": {"a": 4.636, "c": 23.23}, "sites": [["Ba", "2g", 0, 0.5, 0.1305], ["Ba", "2g", 0, 0.5, 0.6184], ["Zn", "1a", 0, 0, 0], ["Zn", "1b", 0.5, 0.5, 0], ["Zn", "1c", 0.5, 0.5, 0.5], ["Bi", "2e", 0, 0, 0.2546], ["Bi", "2f", 0.5, 0.5, 0.2548], ["Bi", "2g", 0, 0.5, 0.4387], ["Bi", "2g", 0, 0.5, 0.9293]], "relaxed_in": "r²SCAN+rVV10", "before_relaxation": {"source": "a calculated one from the Alexandria database", "space_group": "P-4m2", "cell": {"a": 4.702, "c": 23.639}, "sites": [["Ba", "2g", 0, 0.5, 0.1306], ["Ba", "2g", 0, 0.5, 0.6172], ["Zn", "1a", 0, 0, 0], ["Zn", "1b", 0.5, 0.5, 0], ["Zn", "1c", 0.5, 0.5, 0.5], ["Bi", "2e", 0, 0, 0.2522], ["Bi", "2f", 0.5, 0.5, 0.258], ["Bi", "2g", 0, 0.5, 0.4379], ["Bi", "2g", 0, 0.5, 0.9285]]}}, "values": {"formation_energy_eV_per_atom": -0.598, "energy_above_hull_meV_per_atom": 65, "cohesive_energy_eV_per_atom": 2.89, "band_gap_eV": 0.0, "states_at_fermi_level_per_eV_per_atom": 0.45, "unenhanced_sommerfeld_coefficient_mJ_per_K2_per_mol_of_atoms": 1.07, "density_g_per_cm3": 8.04, "volume_Å3_per_atom": 33.28, "magnetic_order": "none", "formation_energy_with_spin_orbit_eV_per_atom": -0.616, "band_gap_with_spin_orbit_eV": 0.0, "states_at_fermi_level_with_spin_orbit_per_eV_per_atom": 0.42, "dimensions_of_bonding": 3, "is_polar": false, "nearest_neighbours_Å": {"Zn–Bi": 2.72, "Bi–Bi": 3.28, "Ba–Bi": 3.54}, "neighbours": {"Ba1": "8 Bi (4 at 3.56 and 4 at 3.70 Å) and 4 Zn at 3.82 Å", "Ba2": "8 Bi (4 at 3.54 and 4 at 3.75 Å) and 2 Zn at 3.60 Å [1 more Bi at 4.17 Å]", "Zn1 and Zn2": "4 Bi at 2.84 Å, 4 Zn at 3.28 Å and 4 Ba at 3.82 Å", "Zn3": "4 Bi at 2.72 Å and 4 Ba at 3.60 Å", "Bi1 and Bi2": "4 Bi at 3.28 Å and 4 Ba at 3.70 to 3.75 Å", "Bi3": "2 Zn at 2.72 Å (117° apart) and 4 Ba at 3.54 Å [1 more Ba at 4.17 Å]", "Bi4": "4 Zn at 2.84 Å and 4 Ba at 3.56 Å"}, "lowest_mixture_of_other_formulas": [{"formula": "BaBi2", "space_group": "P2_1/m", "share_of_atoms": 0.754, "formation_energy_eV_per_atom": -0.817, "structure_is_by_analogy": true}, {"formula": "BaZn13", "space_group": "Fm-3c", "share_of_atoms": 0.215, "formation_energy_eV_per_atom": -0.219, "structure_is_from": "the Materials Project"}, {"formula": "Bi", "share_of_atoms": 0.031}], "energy_above_that_mixture_meV_per_atom": 65}, "notes_on_the_results": {"notes": ["No lower state came from starting with parallel or opposed spins. The relaxation ended with a net 0.13 μB in its cell of 15 atoms, which counts as only a trace, so the final run had no spin."], "on_the_method": {"known_error": "On compounds with a large volume per atom in our tests, it missed measured formation enthalpies by 0.06 eV per atom and volumes by 1.7% on average. Its competing phases and elements may have used any of our builds. Put on one zero, their energies agreed within 0.13 meV per atom in nine of ten, but about one magnetic run in fifty ended in another state."}}, "run_times": {"relaxation_and_ground_state": ["The learned potential PET-MAD, first guess at the structure, which DFT may not use (15 atoms): 11 s on 4 vCPUs (Intel Xeon).", "Our DFT code, r²SCAN+rVV10 single point, 3 runs (15 atoms): from 24 s (64 k-points, light settings) to 33 s (128 k-points, light settings) on 4 vCPUs, summing to 87 s.", "Our DFT code, r²SCAN+rVV10 single point, 7 runs: from 11 s (15 atoms, 64 k-points, spin-polarised, light settings) to 67 s (30 atoms, 32 k-points, spin-polarised, light settings) on 16 vCPUs, summing to 3.6 min.", "Our DFT code, r²SCAN+rVV10 relaxation, 2 runs (15 atoms, 72 k-points, spin-polarised, 5 steps): 2.5 to 2.8 min each on 16 vCPUs (Intel Xeon).", "Our DFT code, r²SCAN+rVV10 single point with band energies (15 atoms, 98 k-points, bands at 62 k-points): 28 s on 16 vCPUs (Intel Xeon).", "Our DFT code, r²SCAN+rVV10 single point with density of states (15 atoms, 50 k-points, 400-point k-mesh for the density of states): 11 s on 16 vCPUs (AMD EPYC).", "Our DFT code, r²SCAN+rVV10+SOC single point with density of states (15 atoms, 50 k-points, 400-point k-mesh for the density of states): 38 s on 16 vCPUs (AMD EPYC).", "Together these used 2.8 vCPU-hours."]}}